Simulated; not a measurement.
{"formula": "Na3Mg2WO6", "space_group": "C2/m", "property": "magnetic ordering temperature, exchange couplings and magnons", "method": {"name": "r²SCAN+U (U = 3 eV on W) fit to collinear orders' energies, with a classical Monte Carlo", "program": "The DFT code and UppASD 6.0.2", "known_error": "On oxides and fluorides with a U it was mostly too low, and came within a quarter of the measured ordering temperature for 7 of 9 in our first test but only 1 of 11 in a second, where it gave 0.1 to 2 times the measured one, and it was far too high for a ferromagnetic iodide."}, "notes": ["The couplings are from the energies of collinear orders, with the relaxed crystal held. 10 runs were made, in cells of up to 24 atoms. The k-meshes have 40 to 48 points.", "They are fitted to E = −Σ J e·e over pairs of unit vectors, so a positive J favours parallel spins. There are 5 couplings, out to 7.1 Å, which take in those of longer bonds. They have as many terms as there are energies, so nothing tests the fit.", "The magnons are from linear spin-wave theory without anisotropy.", "The Curie–Weiss temperature is much rougher than an ordering temperature, and can have the wrong sign where couplings compete.", "A coupling's neighbours are the number of such pairs that an atom of its first site has, on average.", "With the same couplings, quantum spins S would have mean-field and Curie–Weiss temperatures (S + 1)/S times as large as these classical ones.", "With a U the couplings and magnons may still be too strong. Classical spins order too low, which can hide that in the temperature.", "The values leave out spin–orbit coupling.", "The remaining notes are on the crystal's structure and ground state.", "The gap in r²SCAN+U may be too narrow, but a U on Mo or W can also open a gap in a crystal that is really a metal.", "The magnetic orders were compared without spin–orbit coupling, which is strong on W, and can change which is lowest.", "r²SCAN+U can choose the wrong magnetic order, or give one to a crystal that really has none.", "A U can give moments to a compound with one d electron that really has none, as it does the metal SrVO₃, and VO₂, whose ions really pair."], "caution": "The crystal's structure or ground state is in some doubt; see the notes after the results.", "structure": {"cell": {"a": 5.268, "b": 9.297, "c": 5.607, "beta": 108.17}, "sites": [["Na", "2a", 0, 0, 0], ["Na", "4g", 0, 0.3262, 0], ["Mg", "4h", 0, 0.1707, 0.5], ["W", "2d", 0, 0.5, 0.5], ["O", "4i", 0.2565, 0, 0.6974], ["O", "8j", 0.2289, 0.3394, 0.7046]], "relaxed_in": "r²SCAN+U (U = 3 eV on W)", "starting_structure": "a calculated one from the Alexandria database"}, "values": {"neel_temperature_K": 8.3, "mean_field_temperature_K": 12, "curie_weiss_temperature_K": 5.8, "model_keeps_the_order": true, "magnon_bandwidth_meV": 11, "fastest_magnon_speed_km_per_s": 1.9, "slowest_magnon_speed_km_per_s": 0.8, "mean_spins_with_what_they_induce_μB": {"W": 1.0}, "chief_couplings": [{"pair": "W–W", "distance_Å": 5.27, "neighbours": 2, "spins": "parallel", "J_meV": -0.03}, {"pair": "W–W", "distance_Å": 5.34, "neighbours": 4, "spins": "parallel", "J_meV": 0.58}, {"pair": "W–W", "distance_Å": 5.61, "neighbours": 2, "spins": "opposed", "J_meV": -0.01}, {"pair": "W–W", "distance_Å": 6.39, "neighbours": 2, "spins": "opposed", "J_meV": -0.34}, {"pair": "W–W", "distance_Å": 7.13, "neighbours": 4, "spins": "opposed", "J_meV": -0.01}]}, "ground_state": {"method": "r²SCAN+U", "program": "dft", "energy_above_hull_meV_per_atom": 35, "magnetic_order": "antiferromagnetic"}, "notes_on_the_results": {"notes": ["All of one atom's couplings add up to: W +3.02 meV. In such a sum each counts as positive where it favours this order. In the model, parallel spins lie 0.75 meV per spin above this order, with the structure held.", "In the model this order is stable against every small turn, so no spiral, canting or other order lies lower.", "The remaining notes are on the crystal's structure and ground state.", "The lowest calculated mixture of competing phases rests on the fitted energy of W, with which that metal's compounds are usually off by 0.1 eV for each of its atoms, and seldom by over 0.3. Alloys and other metal-rich compounds of W are left out in r²SCAN+U, and one of them might lower the mixture."]}, "run_times": {"this_property": ["r²SCAN+U single point, 6 runs (24 atoms, 40 k-points, spin-polarised): 33 to 48 s each on 4 vCPUs (Intel Xeon), summing to 4.0 min.", "r²SCAN+U single point, 4 runs (24 atoms, spin-polarised): from 12 s (48 k-points) to 29 s (40 k-points) on 16 vCPUs (Intel Xeon), summing to 72 s.", "UppASD, classical Heisenberg Monte Carlo temperature scan with the model's ground state and spin waves (2 spins and 14 couplings per cell, supercells of some thousands of spins): 20 s on 16 vCPUs (AMD EPYC).", "Together these used 41 vCPU-minutes."]}}